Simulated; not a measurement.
{"formula": "Na2DyTmTe4", "space_group": "P2/m", "property": "relaxed structure and formation energy", "method": {"name": "r²SCAN+rVV10", "program": "our DFT code"}, "notes": ["A learned potential took the relaxation's first steps, and DFT finished it. No distortion of lower symmetry was looked for, except any that an order of spins or orbitals brings, so the crystal may be unstable against one.", "The values with spin–orbit coupling rest on a further run, with no atom moved. All the others leave it out. In our tests on six compounds, our DFT code and VASP differed by 0.01 eV per atom on average in the coupling's effect on the formation energy.", "The hull is built from a list of measured and predicted phases of these elements, in the same method. Most of those were relaxed by a learned potential and then loosely by DFT, which in a few left the potential's cell as it was.", "A label such as Na1 counts that element's sites, in the structure's order.", "The formation energy is relative to bcc Na, hcp Dy (taken without spin, though weak 5d moments would lower that metal by about 20 meV per atom in r²SCAN with 4f frozen), hcp Tm (taken without spin, though weak 5d moments would lower that metal by about 25 meV per atom in r²SCAN with 4f frozen) and trigonal Te.", "Our list of phases has no other structure of this formula, so none was compared.", "Dy and Tm are calculated as trivalent, with their 4f electrons held in the core, so those moments and levels are left out. Their PAW files are pslibrary's, regenerated with an added f projector that was set by agreement with VASP.", "Holding 4f in the core leaves false steps in formation energy from one lanthanide to the next. The energy above the hull mostly cancels these steps. A frozen 4f shell overstates the lanthanides' contraction. In our r²SCAN tests against measured cells, insulators' volumes were typically 2% too large with Pr or Nd and 1 to 2% too small with Dy to Tm, against 0.5% too large with Y, La or Lu. Tm's empty 4f level may really lie below the conduction band, and narrow the gap.", "The gap in r²SCAN+rVV10 is typically 20 to 30% too narrow, by our tests.", "With spin–orbit coupling a gap in r²SCAN+rVV10 is usually too narrow, so it needn't be nearer the real one than the gap without.", "Its values with spin–orbit coupling are our DFT code's without it, plus the changes that VASP finds in r²SCAN, since our DFT code can't add it with our PAW files that hold 4f electrons in the core."], "values": {"formation_energy_eV_per_atom": -1.556, "energy_above_hull_meV_per_atom": 0, "band_gap_eV": 1.45, "gap_is_direct": true, "least_direct_gap_eV": 1.45, "density_g_per_cm3": 6.02, "volume_Å3_per_atom": 30.59, "magnetic_order_without_4f_moments": "none", "formation_energy_with_spin_orbit_eV_per_atom": -1.542, "band_gap_with_spin_orbit_eV": 1.15, "least_direct_gap_with_spin_orbit_eV": 1.15, "dimensions_of_bonding": 3, "is_polar": false, "nearest_neighbours_Å": {"Tm–Te": 3.05, "Dy–Te": 3.07, "Na–Te": 3.19}, "neighbours": {"Na1": "6 Te at 3.21 Å [NaTe₆ octahedron, angles 86 to 94°]", "Na2": "6 Te at 3.19 Å [NaTe₆ octahedron, angles 85 to 95°]", "Dy": "6 Te at 3.07 Å [DyTe₆ octahedron]", "Tm": "6 Te at 3.05 Å [TmTe₆ octahedron]", "Te1": "1 Tm at 3.05 Å, 2 Dy at 3.07 Å and 3 Na (2 at 3.19 and 1 at 3.21 Å)", "Te2": "2 Tm at 3.05 Å, 1 Dy at 3.07 Å and 3 Na (1 at 3.19 and 2 at 3.21 Å)"}, "lowest_mixture_of_other_formulas": [{"formula": "NaDyTe2", "space_group": "R-3m", "share_of_atoms": 0.5, "formation_energy_eV_per_atom": -1.569, "structure_is_by_analogy": true}, {"formula": "NaTmTe2", "space_group": "R-3m", "share_of_atoms": 0.5, "formation_energy_eV_per_atom": -1.544, "structure_is_by_analogy": true}], "energy_above_that_mixture_meV_per_atom": 0}, "structure": {"cell": {"a": 7.552, "b": 4.366, "c": 7.838, "beta": 108.74}, "sites": [["Na", "1a", 0, 0, 0], ["Na", "1e", 0.5, 0.5, 0], ["Dy", "1f", 0, 0.5, 0.5], ["Tm", "1g", 0.5, 0, 0.5], ["Te", "2m", 0.2473, 0, 0.7344], ["Te", "2n", 0.2584, 0.5, 0.2671]], "relaxed_in": "r²SCAN+rVV10", "before_relaxation": {"source": "a calculated one from the Alexandria database", "space_group": "P2/m", "cell": {"a": 7.626, "b": 4.406, "c": 7.988, "beta": 108.59}, "sites": [["Na", "1a", 0, 0, 0], ["Na", "1e", 0.5, 0.5, 0], ["Dy", "1f", 0, 0.5, 0.5], ["Tm", "1g", 0.5, 0, 0.5], ["Te", "2m", 0.2464, 0, 0.7311], ["Te", "2n", 0.2591, 0.5, 0.2702]]}}, "notes_on_the_results": {"notes": ["Through its 6 Te, Na1 shares edges with 6 Na, 4 Dy and 2 Tm, and corners with 6 Tm. Through its 6 Te, Na2 shares edges with 6 Na, 2 Dy and 4 Tm, and corners with 6 Dy. Through its 6 Te, Dy shares edges with 6 Na, 2 Dy and 4 Tm, and corners with 6 Na. Through its 6 Te, Tm shares edges with 6 Na, 4 Dy and 2 Tm, and corners with 6 Na.", "No moments survive from a start with parallel spins.", "The band gap is direct, at Γ. The conduction bands are as low at the zone-boundary point k = (0.5, 0.5, −0.5), to within 0.01 eV. Here k is in the reciprocal axes of the conventional cell.", "In VASP's r²SCAN, the gap with spin–orbit coupling is 1.18 eV, against 1.48 eV without it. Its band edges weren't searched for again with spin–orbit coupling, so its gap with that may be too wide."], "on_the_method": {"known_error": "On compounds with a large volume per atom in our tests, it missed measured formation enthalpies by 0.06 eV per atom and volumes by 1.7% on average. Its competing phases and elements may have used any of our builds. Put on one zero, their energies agreed within 0.13 meV per atom in nine of ten, but about one magnetic run in fifty ended in another state."}}, "run_times": {"relaxation_and_ground_state": ["The learned potential PET-OMat, first guess at the structure, which DFT may not use (8 atoms): 9 s on 4 vCPUs (AMD EPYC).", "Our DFT code, r²SCAN+rVV10 single point, 2 runs (8 atoms): 25 s (36 k-points, spin-polarised) and 30 s (144 k-points) on 4 vCPUs (Intel Xeon).", "Our DFT code, r²SCAN+rVV10 relaxation (8 atoms, 36 k-points, 5 steps): 15 s on 4 vCPUs (Intel Xeon).", "Our DFT code, r²SCAN+rVV10 single point with band energies (8 atoms, 36 k-points, bands at 108 k-points): 12 s on 16 vCPUs (Intel Xeon).", "Our DFT code, r²SCAN+rVV10 single point with band energies (8 atoms, 36 k-points, bands at 20 k-points): 13 s on 4 vCPUs (Intel Xeon)."]}}